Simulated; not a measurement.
{"formula": "CdPd3O4", "space_group": "Pm-3n", "property": "Seebeck coefficient against doping and temperature", "of": {"carriers": "electrons"}, "method": {"name": "Boltzmann equation at a constant relaxation time, on HSE06's bands with spin–orbit coupling", "program": "The DFT code and BoltzTraP2 26.3.1", "known_error": "In our tests on five undoped semimetals at 300 K, it had the wrong sign in two, and missed the measured coefficients by 8 to 79 μV/K, while it gave another, Fe₂VAl, a false gap of about 1 eV. In later tests with the DFT code on ScAs and WSi₂, whose bands overlap by over 1 eV, it had the right signs, and missed their small coefficients by up to 7 μV/K. In our tests on 16 doped crystals with gaps under 1 eV in r²SCAN, it missed 66 measured coefficients by 20 μV/K in the median, and nine in ten by under 70. Our tests had bands that were fitted to HSE06's levels at fewer k-points."}, "notes": ["The undoped values hang on the gap, and the coefficient above all on the assumption that electrons and holes have the same relaxation time. At 300 K they hold only for a perfect crystal, since a real one's defects can outnumber so few carriers.", "Each mass is that of one parabolic band with as many electrons and the same conductivity or Seebeck coefficient. Those are of the electrons alone, and count the undoped crystal's own among them.", "While one sign of carrier conducts, the coefficient depends on how the relaxation time changes with energy, and not on its length. The second set of values has scattering in proportion to the density of states, which in doped crystals missed measurements by more, nearly always falling short, and sometimes had the wrong sign.", "The highest power factor is sought among the dopings of 10¹⁷ to 10²¹ per cm³ that give the coefficient the carriers' own sign, and leave the Fermi level within 0.5 eV of the gap.", "Doping only moves the Fermi level in the static crystal's bands, which is crude at 10²¹ per cm³. Phonon drag and polarons are left out, and whether the crystal can be so doped or so heated isn't calculated."], "caution": "Some of these results are doubtful; see the notes after them.", "values": {"net_doping_per_cm3": [1e+18, 1e+19, 1e+20, 1e+21], "seebeck_coefficient_microvolt_per_K": {"300 K": [-401, -213, -69, null], "600 K": [-139, -249, -126, null], "900 K": [-59, -107, -159, null]}, "seebeck_coefficient_with_scattering_by_density_of_states_microvolt_per_K": {"300 K": [-357, -171, -42, null], "600 K": [-285, -236, -85, null], "900 K": [-213, -204, -118, null]}, "conductivity_over_relaxation_time_1e18_per_ohm_m_s": {"300 K": [0.055, 0.54, 5.1, null], "600 K": [0.3, 0.61, 4.9, null], "900 K": [1.4, 1.6, 4.9, null]}, "undoped_seebeck_coefficient_microvolt_per_K": {"300 K": -211, "600 K": -101, "900 K": -53}, "undoped_seebeck_coefficient_with_scattering_by_density_of_states_microvolt_per_K": {"300 K": -453, "600 K": -287, "900 K": -213}, "undoped_conductivity_over_relaxation_time_1e18_per_ohm_m_s": {"300 K": 0.0052, "600 K": 0.28, "900 K": 1.4}, "undoped_carriers_of_each_sign_per_cm3": {"300 K": 6.6e+16, "600 K": 3.9e+18, "900 K": 2.1e+19}, "fermi_level_above_the_conduction_band_bottom_eV": {"300 K": [-0.06, 0.01, 0.15, null], "600 K": [-0.09, -0.04, 0.13, null], "900 K": [-0.06, -0.04, 0.11, null]}, "conductivity_mass_in_electron_masses": {"300 K": [0.51, 0.52, 0.56, null], "600 K": [0.54, 0.54, 0.57, null], "900 K": [0.57, 0.58, 0.6, null]}, "seebeck_mass_in_electron_masses": {"300 K": [0.5, 0.5, 0.51, null], "600 K": [0.51, 0.51, 0.52, null], "900 K": [0.52, 0.52, 0.53, null]}, "highest_power_factor_over_relaxation_time_1e10_W_per_m_K2_s": {"300 K": 2.9, "600 K": 7.8, "900 K": 14}, "doping_at_that_power_factor_per_cm3": {"300 K": 3e+19, "600 K": 9e+19, "900 K": 2e+20}, "seebeck_coefficient_at_that_power_factor_microvolt_per_K": {"300 K": -133, "600 K": -133, "900 K": -122}, "gap_of_these_bands_eV": 0.28}, "structure": {"cell": {"a": 5.758}, "sites": [["Cd", "2a", 0, 0, 0], ["Pd", "6c", 0.25, 0, 0.5], ["O", "8e", 0.25, 0.25, 0.25]], "relaxed_in": "r²SCAN", "starting_structure": "a measured one from the Crystallography Open Database"}, "ground_state": {"method": "r²SCAN", "program": "dft", "energy_above_hull_meV_per_atom": 0, "magnetic_order": "none"}, "notes_on_the_results": {"notes": ["HSE06's levels were calculated at every k-point. A rough fit to them, from r²SCAN's bands, served only to choose the first of those k-points.", "The bands have a gap of 0.28 eV, against an overlap of 0.06 eV in r²SCAN with spin–orbit coupling. HSE06 was made self-consistent on a thin k-mesh, which can widen a narrow gap by about 0.05 eV.", "Within 0.3 eV of their bottom, the conduction bands have minima at Γ (one valley).", "The sums count the calculated bands' states within 1.2 eV of the band edges, with BoltzTraP2's limit on the Fermi function's argument (fd._FD_XMAX) set to 60. For the second set, our script finds the mean squared velocity at each energy in bins of 0.005 meV, on up to eight randomly shifted k-meshes.", "BoltzTraP2 interpolated the bands from 67 k-points that symmetry leaves distinct, and misses further points near the edges by about 1 meV. As a check, the sums were repeated with those further points in the interpolation, and on a coarser mesh of the interpolated bands, each time with other random shifts. That changes the given tables of Seebeck coefficients and conductivities by 2% or less, with a coefficient's size taken as at least 86 μV/K and at most 500.", "If the real crystal has a gap, even HSE06 may leave it too narrow or closed, since the structure was relaxed without one, which can move the bonds that set it.", "The undoped crystal's own electrons and holes change the coefficient by 10 μV/K or more up to 10¹⁹ per cm³ at 600 K and up to 10²⁰ at 900 K, and the second set's often at heavier doping and lower temperature too. Those values hang on the gap, and on giving electrons and holes the same relaxation time.", "A null Seebeck coefficient at one doping is where the Fermi level would lie over 0.5 eV beyond the gap, which wasn't calculated.", "The remaining notes are on the crystal's structure and ground state.", "The ground state's bands, in r²SCAN, touch or overlap only slightly, and that functional can close a real gap."]}, "run_times": {"this_property": ["r²SCAN+SOC single point with band energies, 6 runs (16 atoms, 7×7×7 k-mesh): from 11 s (bands at 19 k-points) to 87 s (bands at 65 k-points) on 16 vCPUs, summing to 3.4 min.", "Gaussian-process model of a hybrid's correction to the bands, 5 runs: 1 to 2 s each on 4 vCPUs, summing to 6 s.", "HSE06+SOC single point with band energies, 8 runs (16 atoms, 3×3×3 k-mesh, light settings): from 39 s (bands at 6 k-points) to 2.4 min (bands at 9 k-points) on 32 vCPUs, summing to 11 min.", "HSE06+SOC single point with band energies, 3 runs (16 atoms, 3×3×3 k-mesh, light settings): from 2.9 min (bands at 46 k-points) to 9.8 min (bands at 45 k-points) on 32 vCPUs (Intel Xeon), summing to 18 min.", "BoltzTraP2, band interpolation and Boltzmann transport, 3 runs (16 atoms, 5 bands): from 8 s (95 irreducible k-points) to 25 s (67 irreducible k-points) on 4 vCPUs (AMD EPYC), summing to 45 s.", "BoltzTraP2, band interpolation and search for valleys (16 atoms, 5 bands, 67 irreducible k-points): 3 s on 4 vCPUs (AMD EPYC).", "Together these used 17 vCPU-hours."]}}